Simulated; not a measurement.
{"formula": "La3SbI3", "space_group": "I4_132", "property": "plasma frequency and Fermi velocity", "method": {"name": "r²SCAN+rVV10", "program": "The DFT code and BoltzTraP2 26.3.1", "known_error": "In our tests on 28 metals, its plasma frequencies missed the measured ones by 13% in the median and were mostly too high, most of all in the magnets Fe and FeSn, at 1.7 and 2.6 times the measured."}, "notes": ["BoltzTraP2 interpolated the bands from 16 irreducible k-points. The sums over the Fermi surface are at 300 K, without spin–orbit coupling. The plasma frequency is Drude's, unscreened. All electrons are taken to have one mean free path λ, which isn't calculated. Correlations that make electrons heavier are left out."], "values": {"plasma_frequency_eV": 1.53, "rms_fermi_velocity_1e5_m_per_s": 2.25, "resistivity_times_mean_free_path_1e-16_ohm_m2": 53.5}, "structure": {"cell": {"a": 12.843}, "sites": [["La", "24g", 0.125, 0.1164, 0.3664], ["Sb", "8a", 0.125, 0.125, 0.125], ["I", "24h", 0.125, 0.3843, 0.8657]], "relaxed_in": "r²SCAN+rVV10", "starting_structure": "a measured one from the Crystallography Open Database"}, "ground_state": {"method": "r²SCAN+rVV10", "program": "dft", "energy_above_hull_meV_per_atom": 2, "magnetic_order": "none"}, "notes_on_the_results": {"notes": ["On their own k-mesh, these sums have 0.67 states per eV and atom at the Fermi level."]}, "run_times": {"this_property": ["r²SCAN+rVV10 single point with band energies, 3 runs (28 atoms, 4×4×4 k-mesh): from 25 s (bands at 16 k-points) to 16 min (bands at 320 k-points) on 16 vCPUs, summing to 17 min.", "BoltzTraP2, band interpolation and Boltzmann transport, 2 runs (28 atoms): 2 s (10 bands, 10 irreducible k-points) and 2 s (11 bands, 16 irreducible k-points) on 4 vCPUs (AMD EPYC).", "Together these used 4.6 vCPU-hours."]}}